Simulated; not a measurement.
{"formula": "YRhNpO6", "space_group": "P-31c", "property": "magnetic ordering temperature, exchange couplings and magnons", "method": {"name": "r²SCAN+U (U = 1 eV on Np) fit to collinear orders' energies, with a classical Monte Carlo", "program": "The DFT code and UppASD 6.0.2", "known_error": "Our tests had too few crystals with such spins to give its error."}, "notes": ["These values belong to the calculated collinear order, which may well not be the real one, and another order would have others.", "The couplings are from the energies of collinear orders, with the relaxed crystal held. 10 runs were made, in cells of up to 36 atoms. The k-meshes have 24 to 48 points.", "The Curie–Weiss temperature is much rougher than an ordering temperature, and can have the wrong sign where couplings compete.", "With the same couplings, quantum spins S would have mean-field and Curie–Weiss temperatures (S + 1)/S times as large as these classical ones.", "With a U the couplings and magnons may still be too strong. Classical spins order too low, which can hide that in the temperature.", "The remaining notes are on the crystal's structure and ground state.", "The ground state's moments on neptunium are the spins alone, without the orbital moments that spin–orbit coupling brings. The real moments on neptunium, and their order, may be quite different, or they may vanish.", "r²SCAN+U can choose the wrong magnetic order, or give one to a crystal that really has none."], "caution": "Some of these results are doubtful; see the notes after them.", "values": {"neel_temperature_K": null}, "structure": {"cell": {"a": 5.226, "c": 10.115}, "sites": [["Y", "2b", 0, 0, 0], ["Rh", "2c", "1/3", "2/3", 0.25], ["Np", "2d", "2/3", "1/3", 0.25], ["O", "12i", 0.0079, 0.3505, 0.1366]], "relaxed_in": "r²SCAN+U (U = 1 eV on Np)", "starting_structure": "a calculated one from the Alexandria database"}, "ground_state": {"method": "r²SCAN+U", "program": "dft", "energy_above_hull_meV_per_atom": 51, "magnetic_order": "antiferromagnetic", "kind_of_order_is_decided_in_this_method": false}, "notes_on_the_results": {"notes": ["Because of the f moments of Np, none of the figures below is given as a value.", "They are fitted to E = −Σ J e·e over pairs of unit vectors, so a positive J favours parallel spins. There are 3 couplings, out to 7.9 Å, which take in those of longer bonds. The fit misses the energies by 0.00 meV per spin, where those energies span 0.38 meV per spin. The spins are Np 1.0 μB, by the orders' net moments. Spin–orbit coupling is left out, and the functional describes the f moments of Np badly, so what follows may be far from the truth.", "The chief couplings in meV, each with the first atom's number of such neighbours and how their spins lie: Np–Np +0.02 (6 at 5.23 Å, parallel), +0.03 (6 at 5.89 Å, opposed), −0.05 (6 at 7.87 Å, opposed).", "All of one atom's couplings add up to: Np +0.26 meV. In such a sum each counts as positive where it favours this order. In the model, parallel spins lie 0.16 meV per spin above this order, with the structure held.", "Cooled in UppASD, the model ends in another collinear order, 0.04 meV per spin below this order. That gain is 24.1% of the cooled state's energy. In that state the Np–Np pairs at 5.23 Å that are parallel in this order have a mean cosine of −0.33, and the Np–Np pairs at 5.89 Å that are opposed in this order have a mean cosine of +0.33.", "In a classical Monte Carlo (UppASD) the cooled state orders at 0.99 K, against 1.3 K in mean field. That state isn't the collinear order that was calculated. The Curie–Weiss temperature is −0.19 K for these classical spins.", "The remaining notes are on the crystal's structure and ground state.", "The magnetic order is undecided, since the lowest states are too close to rank with confidence."]}, "run_times": {"this_property": ["r²SCAN+U single point, 2 runs (18 atoms, 48 k-points, spin-polarised): 55 to 72 s each on 4 vCPUs (Intel Xeon).", "r²SCAN+U single point, 8 runs (36 atoms, spin-polarised): from 25 s to 83 s (both of those: 24 k-points) on 16 vCPUs, summing to 5.8 min.", "UppASD, classical Heisenberg Monte Carlo temperature scan with the model's ground state (2 spins and 18 couplings per cell, supercells of some thousands of spins): 29 s on 16 vCPUs (AMD EPYC).", "Together these used 1.8 vCPU-hours."]}}